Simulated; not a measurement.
{"formula": "AgZnNiF6", "space_group": "C2/c", "property": "refractive index and optical absorption", "method": {"name": "r²SCAN+U by independent particles, moved to HSE06's gap, without excitons, local fields, phonons or spin–orbit coupling", "program": "dft", "known_error": "We have no test on magnets, and in our tests on 54 other crystals with direct gaps over 1.2 eV, it missed the refractive index measured below the gap by 3% on average."}, "notes": ["The onsets share the error of HSE06's gap. In our tests on 44 magnetic insulators of 3d metals, HSE06 missed the measured gap, mostly an edge of absorption, by 0.7 eV on average, and was usually too wide.", "Coordinates of k are in the reciprocal axes of the conventional cell.", "The remaining notes are on the crystal's structure and ground state.", "r²SCAN+U can choose the wrong magnetic order, or give one to a crystal that really has none."], "caution": "Some of these results are doubtful; see the notes after them.", "values": {"refractive_index_at_long_wavelengths": 1.78, "electronic_permittivity": 3.17, "refractive_index_at_589_nm": 2.02, "refractive_index_at_589_nm_by_polarisation": {"along b": 1.91, "at 40° from c": 2.05, "at 38° from a": 2.09}, "birefringence_at_long_wavelengths": 0.108, "birefringence_at_589_nm": 0.178, "abbe_number": null, "onset_of_direct_absorption_at_1_per_μm_eV": 2.27, "onset_above_band_gap_eV": 0.18, "onset_of_direct_absorption_at_10_per_μm_eV": 2.43, "direct_absorption_at_589_nm_per_μm": 0, "efficiency_of_an_ideal_solar_cell_0.5_μm_thick_by_direct_absorption_percent": 15.9}, "structure": {"cell": {"a": 5.152, "b": 9.213, "c": 9.528, "beta": 91.56}, "sites": [["Ag", "4a", 0, 0, 0], ["Zn", "4e", 0, 0.3167, 0.25], ["Ni", "4e", 0, 0.6482, 0.25], ["F", "8f", 0.1596, 0.4864, 0.363], ["F", "8f", 0.1832, 0.1534, 0.3682], ["F", "8f", 0.1872, 0.2013, 0.8585]], "relaxed_in": "r²SCAN+U (U = 2.4 eV on Ni)", "starting_structure": "a calculated one from the Alexandria database"}, "ground_state": {"method": "r²SCAN+U", "program": "dft", "energy_above_hull_meV_per_atom": 32, "magnetic_order": "ferrimagnetic", "kind_of_order_is_decided_in_this_method": false}, "notes_on_the_results": {"notes": ["Every transition is moved up by 1.52 eV, which makes the least direct gap 2.19 eV, as in HSE06. The band gap in HSE06 is 2.09 eV, and without a phonon or the flip of a spin nothing is absorbed between the two.", "The transition across r²SCAN+U's least direct gap, at a point near k = (0.35, 0, 0.43), is forbidden or nearly so: its Kane energy 2|p|²/m is under 0.01 eV. No transition at that point up to 3.0 eV higher has a mean Kane energy of 1 eV.", "Some polarisation reaches 1 per μm at 2.24 eV, and at 2.35 eV all of them do, a spread of 0.11 eV. The first polarisation lies along b and the last at 15° from c, 90° apart.", "Up to 9 eV, the mean ε₂, smoothed, has 5 peaks, of which the lowest in energy and the most prominent are 2.0 at 2.6 eV, 3.2 at 3.2 eV, 0.68 at 5.7 eV and 0.92 at 8.0 eV.", "The mean index rises by 0.2254 from 656 to 486 nm, for an Abbe number of 4.5, which doesn't count, since the crystal absorbs at or near those wavelengths.", "Sunlight (AM1.5G) offers 12.7 mA/cm² above the band gap of 2.09 eV, of which a film 500 nm thick on a mirror, with no reflection at its front, absorbs 9.7 by direct transitions. With only the radiative loss of a perfect absorber with that gap, a film's efficiency would be 15.9%. That is as uncertain as the absorption near the edge.", "The shift exceeds the gap that it corrects, so the strength of the absorption near the edge is uncertain. Where that absorption is strong, the index is uncertain too, even at long wavelengths. In a magnet one shift for all transitions is crude, and those within an ion's own shell, which colour many such crystals, are missing.", "The remaining notes are on the crystal's structure and ground state.", "The crystal's relaxation began in space group P-31c with 18 atoms in the primitive cell, and didn't keep that symmetry.", "The magnetic order is undecided, since the lowest states are too close to rank with confidence.", "The gap depends on the order: in r²SCAN+U and on the same k-points, another state, with opposed spins and no net moment, has a gap that is 0.15 eV wider.", "The crystal has moments on Ag, which has no U, and in our tests on such compounds the gap in r²SCAN+U was typically a third of HSE06's."]}, "run_times": {"this_property": ["HSE06 single point with band energies (18 atoms, 32 k-points, bands at 3 k-points, spin-polarised): 60 s on 16 vCPUs (AMD EPYC).", "r²SCAN+U single point with independent-particle optics, 2 runs (18 atoms, 160 k-points, spin-polarised): 42 s (1 k-point for the optics, 33 empty bands) and 9.6 min (61 empty bands) on 16 vCPUs (AMD EPYC).", "Together these used 3.0 vCPU-hours."]}}